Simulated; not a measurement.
{"formula": "Co2Ni5Pd4", "space_group": "C2/m", "property": "electric field gradients and quadrupole couplings", "method": {"name": "r²SCAN", "program": "our DFT code", "known_error": "In our tests on 74 crystals, none a known magnet or with a U, 83 quadrupole couplings lay typically 10% from the measured ones, but small ones can be far off, and in four salts with nearly degenerate d orbitals Fe's Mössbauer splittings were mostly 1.6 to 3 times too large."}, "notes": ["The gradients are for atoms at rest. Vzz is the tensor's principal value of largest size. A coupling is the size of eQVzz/h, for the isotope's tabulated quadrupole moment Q (Stone, IAEA, INDC(NDS)-0833, 2021). A site's number counts its element's sites in the structure's order.", "The gradients are those of the magnetic state, whose order, uneven filling of the orbitals or slight distortion can give a site a gradient or an asymmetry that the structure's symmetry forbids. Where it makes a site's atoms differ, the largest is given. An NQR line leaves out the hyperfine field of that order, which would split it.", "The remaining notes are on the crystal's structure and ground state.", "r²SCAN puts the magnetic metals Cr, Fe and Co too low in energy beside many of their compounds, so one that has been made can seem unstable, most of all where that element is among its competing phases.", "r²SCAN can give a metal moments that are too large, or that the real one lacks, and can choose the wrong order."], "caution": "Some of these results are doubtful; see the notes after them.", "values": {"sites": {"Co": {"Vzz_1e21_V_per_m2": 3.31, "asymmetry": 0.42, "Vzz_axis": "at 40° to its shortest bond (to Co)", "isotope": "59Co", "quadrupole_coupling_size_MHz": 33.6, "highest_NQR_line_MHz": 7.06}, "Ni1": {"Vzz_1e21_V_per_m2": 1.01, "asymmetry": 0.46, "isotope": "61Ni", "quadrupole_coupling_size_MHz": 3.96, "highest_NQR_line_MHz": 2.05}, "Ni2": {"Vzz_1e21_V_per_m2": -1.34, "asymmetry": 0.31, "isotope": "61Ni", "quadrupole_coupling_size_MHz": 5.26, "highest_NQR_line_MHz": 2.67}, "Ni3": {"Vzz_1e21_V_per_m2": -0.71, "asymmetry": 0.69, "isotope": "61Ni", "quadrupole_coupling_size_MHz": 2.78, "highest_NQR_line_MHz": 1.5}, "Pd1": {"Vzz_1e21_V_per_m2": 1.03, "asymmetry": 0.2, "isotope": "105Pd", "quadrupole_coupling_size_MHz": 16.4, "highest_NQR_line_MHz": 4.89}, "Pd2": {"Vzz_1e21_V_per_m2": -1.25, "asymmetry": 0.09, "isotope": "105Pd", "quadrupole_coupling_size_MHz": 20.0, "highest_NQR_line_MHz": 6.0}}}, "structure": {"cell": {"a": 13.089, "b": 3.686, "c": 5.84, "beta": 105.86}, "sites": [["Co", "4i", 0.0836, 0, 0.4486], ["Ni", "2a", 0, 0, 0], ["Ni", "4i", 0.2736, 0, 0.376], ["Ni", "4i", 0.4546, 0, 0.2923], ["Pd", "4i", 0.177, 0, 0.8901], ["Pd", "4i", 0.3709, 0, 0.8142]], "relaxed_in": "r²SCAN", "starting_structure": "a calculated one from the Alexandria database"}, "ground_state": {"method": "r²SCAN", "program": "our DFT code", "energy_above_hull_meV_per_atom": 48, "magnetic_order": "ferromagnetic"}, "notes_on_the_results": {"notes": ["By Löwdin's projections, Co's d orbitals hold 7.65 electrons, and dxy + dx²−y² − (dxz + dyz)/2 − dz² is +0.08, with z along the axis of Vzz. These counts move charge from anions to cations, so they compare only between sites with like neighbours, and to about 0.03 electron. A positive imbalance makes Vzz more positive, but uneven p orbitals, which aren't counted, often outweigh it.", "The gradient at Pd1 and Pd2 is what is left of large parts that cancel. In our repeats of gradients over 0.3 × 10²¹ V/m² that passed our other checks, our DFT code's and VASP's sizes differed by over a quarter at 3 of 36 sites of Pd and 12 of 55 of Pt.", "The gradient at Ni1, Ni2 and Ni3 is less sure than the known error says. In our repeats of gradients over 0.3 × 10²¹ V/m² that passed our other checks, our DFT code's and VASP's sizes differed by over a quarter at 17 of 48 sites of Ni and 12 of 44 of Ir, against 4% of all others.", "At Ni1, Ni2, Ni3, Pd1 and Pd2, a coarser mesh of k-points may change the gradient by up to a quarter, or by 0.04 × 10²¹ V/m² where it is small."]}, "run_times": {"this_property": ["Our DFT code, r²SCAN single point with electric field gradients, 2 runs (11 atoms, spin-polarised): 2.2 min (756 k-points) and 3.2 min (1,440 k-points) on 16 vCPUs.", "Our DFT code, r²SCAN single point (11 atoms, 756 k-points, spin-polarised): 97 s on 16 vCPUs (AMD EPYC).", "Together these used 1.9 vCPU-hours."]}}